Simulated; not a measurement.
{"subject": "A step of wet etching: the Si–N bond of Si(NH₂)₂–NH in the ring Si(NH₂)₂NH(SiH₂NH), attacked in water by HF₂⁻, with 3 further water molecules", "context": "The cluster is a free molecule that stands for one site of silicon nitride, with no lattice to hold it. The etchant is met in buffered and dilute HF. Clusters and etchants are crossed systematically, so this needn't be a workable etch, and one step's rate isn't a film's etch rate.", "cluster_smiles": "N[Si:1]1(N)N[SiH2][NH:2]1", "etchant_smiles": "[F-:3].F", "numbered_atoms": "1 is the centre, 2 leaves it, and 3 or an atom like it attacks. Protons on N, O, S and halogens are free to move, so the names are of the starting forms.", "total_charge": -1, "method": {"search": "A learned potential (OrbMol-v2), with a correction for the solvent that we fitted to DFT, searched at random for the complexes, intermediates and saddles, with protons passing directly or by way of the other molecules. It kept only paths on which the named etchant breaks the named bond, though a water may bind the centre too, and which leave the cluster's other bonds whole. So an attack by another of the molecules, on another bond or on a capping group may be faster. Most of that search ran on a quicker network that we taught to copy the potential, which then refined the lowest. All structures are closed shells, so no path by way of radicals, or of the solid's own electrons and holes, was searched.", "structures_and_vibrations": "B3LYP-D4 in PySCF, in a C-PCM continuum of water with SMD's radii (but at least 2 Å for metals), then converged the lowest candidates, followed each saddle downhill to both its ends by relaxations in short steps, and gave the vibrations, by differences of its forces. Its basis is def2-SVP on H to F, and def2-TZVP on heavier atoms without the main groups' f functions, with diffuse functions on N, chalcogens and halogens. Every structure, vibration and energy here is from DFT or beyond. ", "energies": "Final energies are single points by PySCF, in the def2-TZVPD basis with density fitting, in SMD's continuum of water at 25 °C, with SMD18's radii for Br and I and at least 2 Å for each metal. Elements past Kr have def2's scalar-relativistic core potentials, and there is no other relativity, no spin–orbit coupling and no counterpoise correction. The second continuum is C-PCM, with 1.2 times the van der Waals radii (1.32 Å for H, and at least 2.4 Å for metals) and no surface tensions. The values in a vacuum are on the same structures. There most ions with two or more negative charges don't bind their last electrons, which only the basis holds in. CCSD(T) is a composite estimate of its basis limit in a vacuum, with ωB97M-V's solvation energy added: Hartree–Fock in quadruple zeta, MP2's correlation extrapolated from triple and quadruple zeta (both by PySCF), and Psi4's DLPNO-CCSD(T) less its local MP2 in triple zeta, with its normal cut-offs, but for a tight one on pairs and looser ones on triples. The bases are jun-cc-pV(n+d)Z for H, B to F and Al to Cl, cc-pwCVnZ for the d block, and aug-cc-pwCVnZ less its highest diffuse shell for the heavier p block, with core potentials from Cu on. The d block's outer cores and the heavier p block's d shells are correlated, and other cores are frozen. On 14 small reactions of ours, the local approximation was 0.014 eV (0.6% of their mean size) from canonical CCSD(T) on average, and at most 0.04 eV (3%), and bound every complex a little too weakly.", "charges_and_bond_orders": "Charges, Wiberg's bond orders (both in intrinsic atomic orbitals) and frontier levels are ωB97M-V's in SMD. Atoms are numbered by their lines in that point's own structure, and angles are in degrees.", "free_energies": "A free energy adds to each method's energy the zero-point and thermal terms of a rigid rotor and harmonic oscillator, with Grimme's free-rotor entropy for soft modes, at 1 mol/L. Each state is the lowest arrangement that was found for it, with no symmetry number or entropy of conformers, so values are for one bond. Changes of conformer and of hydrogen bonds, the moves of protons away from an intermediate's centre or within the reactants' and products' complexes, and a metal's uptake of water are all taken to be fast.", "barriers_and_rates": "The barrier is the largest rise in free energy along the path, from the separate reactants, their complex, or any intermediate that is reached before that rise's top. B3LYP-D4, with estimated thermal terms, judges which minima off the path are so reached. But where such a minimum seemed deep enough to raise the barrier, and its way in lay within about 30 kJ/mol of that top, ωB97M-V at 25 °C settles it for all methods. Every method's barrier is along the path that is lowest by ωB97M-V, which needn't be its own lowest. Rates are Eyring's, with no tunnelling or recrossing. The continuum is that of pure water at 25 °C at every temperature, which is a rough stand-in for a hot or concentrated bath, and its own entropy is counted in the energy. Bringing molecules together costs a gas's entropy here, so a barrier from the separate reactants probably grows too fast with temperature, by roughly 15 kJ/mol in 100 K, and these rates give no reliable activation energy."}, "known_errors": "These calculations missed their check against measurements, in every method. On 31 measured rates of molecules in water, ωB97M-V's barriers are 13 kJ/mol (17%) off on average, which is over a hundredfold in rate. It orders 49 of 53 clearly different pairs of molecules' rates rightly, but its differences are about as far off as the measured ones are large. Against 19 etch rates of Si, Ge and their compounds, each taken as one site's barrier, it's 27 kJ/mol (30%) off, and orders only 16 of 21 clear pairs rightly, so it doesn't predict selectivities. Its 22 activation energies are 30 kJ/mol (51%) too low on average. No molecule tested an oxidation, fluoride's attack on Si, or any bond of Si or Ge but Si–O, and nothing tested HfO₂, ZrO₂, a low-k film or any III–V compound but AlN. For Si–N bonds, ωB97M-V's barriers are 38 kJ/mol (40%) too low on average against six etch rates of silicon nitride, and they wrongly make it faster than silica in dilute HF. In our own tests, three new searches in place of the one, with an earlier and less thorough way of following them up, moved 102 barriers by 4 kJ/mol (6%) on average, 13 of them by over 10, and by at most 26. Converging and vibrating the structures again in a triple-zeta basis on every atom moved 21 smaller cases' barriers by 1.2 kJ/mol (1.4%) on average, and by at most 4. The forces leave out the grid's response. Adding it, on a finer grid, moved 34 structures' free energies by 0.3 kJ/mol on average (0.4% of a typical barrier), and by at most 3.", "separate_reactants": {"about": "The zero of every level is the cluster alone at 1 mol/L, and the etchant together with its waters at 1 mol/L, each in the continuum. The etchant's waters are arranged as in a further search, for forms with fewer hydrogen bonds, whose softer vibrations lower the free energy. ", "cluster": {"centre": "Si2", "centre's_charge": 1.74, "centre's_neighbours": [{"atoms": "Si2–N6", "group": "NH(Si), which leaves", "length_ang": 1.746, "bond_order": 0.72, "charge": -1.22, "hydrogen_bonds_accepted": 0}, {"atoms": "Si2–N1", "group": "NH₂", "length_ang": 1.708, "bond_order": 0.83, "charge": -1.05, "hydrogen_bonds_accepted": 0, "angle_from_the_leaving_atom": 110}, {"atoms": "Si2–N3", "group": "NH₂", "length_ang": 1.708, "bond_order": 0.83, "charge": -1.05, "hydrogen_bonds_accepted": 0, "angle_from_the_leaving_atom": 123}, {"atoms": "Si2–N4", "group": "NH(Si)", "length_ang": 1.746, "bond_order": 0.72, "charge": -1.22, "hydrogen_bonds_accepted": 0, "angle_from_the_leaving_atom": 86}], "highest_filled_eV": -9.117, "lowest_empty_eV": 0.886}, "etchant_with_its_waters": {"molecules": "HF₂⁻ + 3 H₂O", "highest_filled_eV": -11.33, "imaginary_modes_counted_as_real_per_cm": ["52i"]}}, "mechanism": "associative: the centre takes a new group, and the bond breaks afterwards", "lowest_path_found": [{"point": "the reactants' complex", "molecules": "Si₂H₉N₄⁺ + 2 F⁻ + 3 H₂O", "free_energy_at_25_C_kJ_per_mol": {"ωB97M-V": 41.4, "PBE0-D3(BJ)": 31.2, "r²SCAN-D4": 28.1, "LC-ωPBE-D3(BJ)": 38.2, "ωB97M-V in C-PCM": 49.8}, "energy_without_thermal_terms_by_ωB97M-V_kJ_per_mol": -41.3, "centre": "Si2", "centre's_charge": 1.76, "centre's_neighbours": [{"atoms": "Si2–N6", "group": "NH(Si), which leaves", "length_ang": 1.721, "bond_order": 0.78, "charge": -1.21, "hydrogen_bonds_accepted": 0}, {"atoms": "Si2–N1", "group": "NH₃", "length_ang": 1.808, "bond_order": 0.6, "charge": -0.83, "hydrogen_bonds_accepted": 0, "angle_from_the_leaving_atom": 111}, {"atoms": "Si2–N3", "group": "NH₂", "length_ang": 1.696, "bond_order": 0.86, "charge": -1.02, "hydrogen_bonds_accepted": 1, "angle_from_the_leaving_atom": 125}, {"atoms": "Si2–N4", "group": "NH(Si)", "length_ang": 1.715, "bond_order": 0.81, "charge": -1.2, "hydrogen_bonds_accepted": 0, "angle_from_the_leaving_atom": 87}]}, {"point": "saddle 1", "what": "Between the two ends of its descents, Si2–F7 forms.", "unstable_mode_per_cm": "110i", "that_mode_mostly_changes": ["Si2–F7"], "free_energy_at_25_C_kJ_per_mol": {"ωB97M-V": 48.0, "PBE0-D3(BJ)": 49.5, "r²SCAN-D4": 40.3, "LC-ωPBE-D3(BJ)": 49.0, "ωB97M-V in C-PCM": 57.6}, "energy_without_thermal_terms_by_ωB97M-V_kJ_per_mol": -24.3, "centre": "Si2", "centre's_charge": 1.74, "centre's_neighbours": [{"atoms": "Si2–N6", "group": "NH(Si), which leaves", "length_ang": 1.748, "bond_order": 0.74, "charge": -1.19, "hydrogen_bonds_accepted": 0}, {"atoms": "Si2–N1", "group": "NH₂", "length_ang": 1.697, "bond_order": 0.86, "charge": -1.03, "hydrogen_bonds_accepted": 0, "angle_from_the_leaving_atom": 109}, {"atoms": "Si2–N3", "group": "NH₂", "length_ang": 1.696, "bond_order": 0.86, "charge": -1.03, "hydrogen_bonds_accepted": 0, "angle_from_the_leaving_atom": 108}, {"atoms": "Si2–N4", "group": "NH₂(Si)", "length_ang": 1.867, "bond_order": 0.52, "charge": -1.0, "hydrogen_bonds_accepted": 0, "angle_from_the_leaving_atom": 84}, {"atoms": "Si2–F7", "group": "F", "length_ang": 2.513, "bond_order": 0.12, "charge": -0.66, "hydrogen_bonds_accepted": 3, "angle_from_the_leaving_atom": 164}], "other_imaginary_modes_counted_as_real_per_cm": ["35i"]}, {"point": "intermediate 1", "what": "an adduct", "molecules": "Si₂H₉N₄F + F⁻ + 3 H₂O", "energy_without_thermal_terms_by_ωB97M-V_kJ_per_mol": -105.5, "note": "It's the same molecule as intermediate 2, but for its conformer and any protons away from the centre, with a like group named as the one that leaves. So no saddle need be crossed between them.", "centre": "Si2", "centre's_charge": 1.77, "centre's_neighbours": [{"atoms": "Si2–N6", "group": "NH(Si), which leaves", "length_ang": 1.752, "bond_order": 0.72, "charge": -1.2, "hydrogen_bonds_accepted": 0}, {"atoms": "Si2–N1", "group": "NH₂", "length_ang": 1.747, "bond_order": 0.73, "charge": -1.02, "hydrogen_bonds_accepted": 1, "angle_from_the_leaving_atom": 117}, {"atoms": "Si2–N3", "group": "NH₂", "length_ang": 1.725, "bond_order": 0.8, "charge": -1.05, "hydrogen_bonds_accepted": 0, "angle_from_the_leaving_atom": 120}, {"atoms": "Si2–N4", "group": "NH₂(Si)", "length_ang": 2.15, "bond_order": 0.33, "charge": -0.99, "hydrogen_bonds_accepted": 0, "angle_from_the_leaving_atom": 77}, {"atoms": "Si2–F7", "group": "F", "length_ang": 1.715, "bond_order": 0.48, "charge": -0.62, "hydrogen_bonds_accepted": 1, "angle_from_the_leaving_atom": 95}]}, {"point": "intermediate 2", "what": "an adduct", "molecules": "Si₂H₉N₄F + F⁻ + 3 H₂O", "free_energy_at_25_C_kJ_per_mol": {"ωB97M-V": -36.8, "PBE0-D3(BJ)": -33.4, "r²SCAN-D4": -42.9, "LC-ωPBE-D3(BJ)": -30.4, "ωB97M-V in C-PCM": -34.4}, "energy_without_thermal_terms_by_ωB97M-V_kJ_per_mol": -120.0, "note": "It's the same molecule as intermediate 1, but for its conformer and any protons away from the centre, with a like group named as the one that leaves. So no saddle need be crossed between them.", "centre": "Si2", "centre's_charge": 1.78, "centre's_neighbours": [{"atoms": "Si2–N6", "group": "NH₂(Si), which leaves", "length_ang": 2.206, "bond_order": 0.3, "charge": -0.99, "hydrogen_bonds_accepted": 0}, {"atoms": "Si2–N1", "group": "NH₂", "length_ang": 1.723, "bond_order": 0.8, "charge": -1.06, "hydrogen_bonds_accepted": 0, "angle_from_the_leaving_atom": 88}, {"atoms": "Si2–N3", "group": "NH₂", "length_ang": 1.748, "bond_order": 0.73, "charge": -1.02, "hydrogen_bonds_accepted": 1, "angle_from_the_leaving_atom": 89}, {"atoms": "Si2–N4", "group": "NH(Si)", "length_ang": 1.753, "bond_order": 0.72, "charge": -1.2, "hydrogen_bonds_accepted": 0, "angle_from_the_leaving_atom": 76}, {"atoms": "Si2–F7", "group": "F", "length_ang": 1.688, "bond_order": 0.52, "charge": -0.64, "hydrogen_bonds_accepted": 0, "angle_from_the_leaving_atom": 173}]}, {"point": "saddle 2", "what": "Between the two ends of its descents, Si2–N6 breaks.", "unstable_mode_per_cm": "83i", "that_mode_mostly_changes": ["Si2–N6"], "free_energy_at_25_C_kJ_per_mol": {"ωB97M-V": -38.6, "PBE0-D3(BJ)": -33.9, "r²SCAN-D4": -43.8, "LC-ωPBE-D3(BJ)": -30.8, "ωB97M-V in C-PCM": -34.8}, "energy_without_thermal_terms_by_ωB97M-V_kJ_per_mol": -120.2, "note": "By ωB97M-V, with the thermal terms, it lies under a neighbouring minimum, and so is no barrier from that side.", "centre": "Si2", "centre's_charge": 1.8, "centre's_neighbours": [{"atoms": "Si2–N6", "group": "NH₂(Si), which leaves", "length_ang": 2.38, "bond_order": 0.21, "charge": -1.0, "hydrogen_bonds_accepted": 0}, {"atoms": "Si2–N1", "group": "NH₂", "length_ang": 1.718, "bond_order": 0.81, "charge": -1.06, "hydrogen_bonds_accepted": 0, "angle_from_the_leaving_atom": 86}, {"atoms": "Si2–N3", "group": "NH₂", "length_ang": 1.743, "bond_order": 0.73, "charge": -1.02, "hydrogen_bonds_accepted": 1, "angle_from_the_leaving_atom": 87}, {"atoms": "Si2–N4", "group": "NH(Si)", "length_ang": 1.741, "bond_order": 0.73, "charge": -1.21, "hydrogen_bonds_accepted": 0, "angle_from_the_leaving_atom": 74}, {"atoms": "Si2–F7", "group": "F", "length_ang": 1.669, "bond_order": 0.55, "charge": -0.63, "hydrogen_bonds_accepted": 0, "angle_from_the_leaving_atom": 173}], "other_imaginary_modes_counted_as_real_per_cm": ["36i"]}, {"point": "the products' complex", "molecules": "Si₂H₁₁N₄OF + F⁻ + 2 H₂O", "free_energy_at_25_C_kJ_per_mol": {"ωB97M-V": -106.4, "PBE0-D3(BJ)": -96.9, "r²SCAN-D4": -114.8, "LC-ωPBE-D3(BJ)": -101.1, "ωB97M-V in C-PCM": -97.0}, "energy_without_thermal_terms_by_ωB97M-V_kJ_per_mol": -198.0, "centre": "Si2", "centre's_charge": 1.81, "centre's_neighbours": [{"atoms": "Si2–N6", "group": "NH₂(Si), which leaves", "length_ang": 3.82, "bond_order": 0, "charge": -1.06, "hydrogen_bonds_accepted": 0}, {"atoms": "Si2–N1", "group": "NH₃", "length_ang": 1.977, "bond_order": 0.43, "charge": -0.79, "hydrogen_bonds_accepted": 0}, {"atoms": "Si2–N3", "group": "NH₂", "length_ang": 1.745, "bond_order": 0.75, "charge": -1.02, "hydrogen_bonds_accepted": 1}, {"atoms": "Si2–N4", "group": "NH(Si)", "length_ang": 1.74, "bond_order": 0.74, "charge": -1.19, "hydrogen_bonds_accepted": 0}, {"atoms": "Si2–F8", "group": "F", "length_ang": 1.724, "bond_order": 0.48, "charge": -0.65, "hydrogen_bonds_accepted": 0}, {"atoms": "Si2–O11", "group": "OH", "length_ang": 1.69, "bond_order": 0.69, "charge": -0.93, "hydrogen_bonds_accepted": 0}]}], "barrier": {"at_25_C_kJ_per_mol": {"ωB97M-V": 48.0, "PBE0-D3(BJ)": 49.5, "r²SCAN-D4": 40.3, "LC-ωPBE-D3(BJ)": 49.0, "ωB97M-V in C-PCM": 57.6}, "range_over_the_methods_kJ_per_mol": 17.3, "that_range_as_percent_of_ωB97M-V's_barrier": 36, "by_ωB97M-V_it_runs": "from the separate reactants to saddle 1", "its_parts_by_ωB97M-V_kJ_per_mol": {"energy_in_a_vacuum": 22.3, "the_continuum": -46.6, "zero_point_energy": 13.9, "thermal_enthalpy": -3.4, "minus_T_times_entropy": 61.7}, "the_same_rise_by_the_structures'_B3LYP-D4_kJ_per_mol": 46.8}, "rates": [{"celsius": 25, "barrier_by_ωB97M-V_kJ_per_mol": 48.0, "log10_of_the_rate_per_second_with_1_mol_per_L_of_etchant": {"ωB97M-V": 4.4, "PBE0-D3(BJ)": 4.1, "r²SCAN-D4": 5.7, "LC-ωPBE-D3(BJ)": 4.2, "ωB97M-V in C-PCM": 2.7}, "log10_of_the_dilute_rate_constant_from_the_separate_reactants_by_ωB97M-V_L_per_mol_s": 4.4}, {"celsius": 80, "barrier_by_ωB97M-V_kJ_per_mol": 59.3, "log10_of_the_rate_per_second_with_1_mol_per_L_of_etchant": {"ωB97M-V": 4.1, "PBE0-D3(BJ)": 3.9, "r²SCAN-D4": 5.2, "LC-ωPBE-D3(BJ)": 3.9, "ωB97M-V in C-PCM": 2.7}}], "another_path": {"mechanism": "associative: the centre takes a new group, and the bond breaks afterwards", "points": ["the reactants' complex", {"point": "saddle 3", "what": "Between the two ends of its descents, Si2–F7 forms.", "unstable_mode_per_cm": "104i", "that_mode_mostly_changes": ["Si2–F7"], "free_energy_at_25_C_kJ_per_mol": {"ωB97M-V": 48.5, "PBE0-D3(BJ)": 47.9, "r²SCAN-D4": 38.5, "LC-ωPBE-D3(BJ)": 47.7, "ωB97M-V in C-PCM": 62.2}, "energy_without_thermal_terms_by_ωB97M-V_kJ_per_mol": -37.3, "centre": "Si2", "centre's_charge": 1.75, "centre's_neighbours": [{"atoms": "Si2–N6", "group": "NH(Si), which leaves", "length_ang": 1.743, "bond_order": 0.76, "charge": -1.19, "hydrogen_bonds_accepted": 1}, {"atoms": "Si2–N1", "group": "NH₃", "length_ang": 1.819, "bond_order": 0.58, "charge": -0.8, "hydrogen_bonds_accepted": 0, "angle_from_the_leaving_atom": 109}, {"atoms": "Si2–N3", "group": "NH₂", "length_ang": 1.694, "bond_order": 0.87, "charge": -1.03, "hydrogen_bonds_accepted": 0, "angle_from_the_leaving_atom": 114}, {"atoms": "Si2–N4", "group": "NH(Si)", "length_ang": 1.718, "bond_order": 0.79, "charge": -1.19, "hydrogen_bonds_accepted": 0, "angle_from_the_leaving_atom": 87}, {"atoms": "Si2–F7", "group": "F", "length_ang": 2.692, "bond_order": 0.08, "charge": -0.73, "hydrogen_bonds_accepted": 2, "angle_from_the_leaving_atom": 163}]}, {"point": "intermediate 3", "what": "an adduct", "molecules": "Si₂H₉N₄F + F⁻ + 3 H₂O", "free_energy_at_25_C_kJ_per_mol": {"ωB97M-V": -14.6, "PBE0-D3(BJ)": -16.7, "r²SCAN-D4": -25.7, "LC-ωPBE-D3(BJ)": -13.5, "ωB97M-V in C-PCM": -4.5}, "energy_without_thermal_terms_by_ωB97M-V_kJ_per_mol": -101.3, "centre": "Si2", "centre's_charge": 1.77, "centre's_neighbours": [{"atoms": "Si2–N6", "group": "NH(Si), which leaves", "length_ang": 1.771, "bond_order": 0.72, "charge": -1.18, "hydrogen_bonds_accepted": 1}, {"atoms": "Si2–N1", "group": "NH₃", "length_ang": 1.888, "bond_order": 0.49, "charge": -0.78, "hydrogen_bonds_accepted": 0, "angle_from_the_leaving_atom": 119}, {"atoms": "Si2–N3", "group": "NH₂", "length_ang": 1.715, "bond_order": 0.83, "charge": -1.04, "hydrogen_bonds_accepted": 0, "angle_from_the_leaving_atom": 130}, {"atoms": "Si2–N4", "group": "NH(Si)", "length_ang": 1.867, "bond_order": 0.57, "charge": -1.2, "hydrogen_bonds_accepted": 1, "angle_from_the_leaving_atom": 81}, {"atoms": "Si2–F7", "group": "F", "length_ang": 1.729, "bond_order": 0.47, "charge": -0.66, "hydrogen_bonds_accepted": 0, "angle_from_the_leaving_atom": 92}], "imaginary_modes_counted_as_real_per_cm": ["13i"]}, {"point": "saddle 4", "what": "Between the two ends of its descents, H26 moves from O11 to N6.", "unstable_mode_per_cm": "930i", "that_mode_mostly_changes": ["O11–H26", "N6–H26"], "free_energy_at_25_C_kJ_per_mol": {"ωB97M-V": 9.9, "PBE0-D3(BJ)": 2.0, "r²SCAN-D4": -11.1, "LC-ωPBE-D3(BJ)": 8.2, "ωB97M-V in C-PCM": 17.7}, "energy_without_thermal_terms_by_ωB97M-V_kJ_per_mol": -70.9, "centre": "Si2", "centre's_charge": 1.77, "centre's_neighbours": [{"atoms": "Si2–N6", "group": "NH₂(Si), which leaves", "length_ang": 1.971, "bond_order": 0.47, "charge": -1.06, "hydrogen_bonds_accepted": 0}, {"atoms": "Si2–N1", "group": "NH₃", "length_ang": 1.862, "bond_order": 0.53, "charge": -0.81, "hydrogen_bonds_accepted": 0, "angle_from_the_leaving_atom": 91}, {"atoms": "Si2–N3", "group": "NH₂", "length_ang": 1.706, "bond_order": 0.85, "charge": -1.03, "hydrogen_bonds_accepted": 0, "angle_from_the_leaving_atom": 93}, {"atoms": "Si2–N4", "group": "NH(Si)", "length_ang": 1.742, "bond_order": 0.76, "charge": -1.19, "hydrogen_bonds_accepted": 0, "angle_from_the_leaving_atom": 81}, {"atoms": "Si2–F8", "group": "F", "length_ang": 1.722, "bond_order": 0.48, "charge": -0.63, "hydrogen_bonds_accepted": 1, "angle_from_the_leaving_atom": 174}], "other_changing_bonds": [{"atoms": "N6–H26", "length_ang": 1.237, "bond_order": 0.49}, {"atoms": "O11–H26", "length_ang": 1.279, "bond_order": 0.38}]}, {"point": "intermediate 4", "what": "an adduct", "molecules": "Si₂H₁₀N₄F⁺ + F⁻ + OH⁻ + 2 H₂O", "free_energy_at_25_C_kJ_per_mol": {"ωB97M-V": 8.8, "PBE0-D3(BJ)": 3.2, "r²SCAN-D4": -8.7, "LC-ωPBE-D3(BJ)": 8.1, "ωB97M-V in C-PCM": 19.4}, "energy_without_thermal_terms_by_ωB97M-V_kJ_per_mol": -83.0, "centre": "Si2", "centre's_charge": 1.79, "centre's_neighbours": [{"atoms": "Si2–N6", "group": "NH₂(Si), which leaves", "length_ang": 2.087, "bond_order": 0.38, "charge": -0.99, "hydrogen_bonds_accepted": 0}, {"atoms": "Si2–N1", "group": "NH₂", "length_ang": 1.701, "bond_order": 0.86, "charge": -1.03, "hydrogen_bonds_accepted": 0, "angle_from_the_leaving_atom": 91}, {"atoms": "Si2–N3", "group": "NH₃", "length_ang": 1.832, "bond_order": 0.56, "charge": -0.83, "hydrogen_bonds_accepted": 0, "angle_from_the_leaving_atom": 90}, {"atoms": "Si2–N4", "group": "NH(Si)", "length_ang": 1.737, "bond_order": 0.76, "charge": -1.19, "hydrogen_bonds_accepted": 0, "angle_from_the_leaving_atom": 78}, {"atoms": "Si2–F8", "group": "F", "length_ang": 1.695, "bond_order": 0.5, "charge": -0.62, "hydrogen_bonds_accepted": 1, "angle_from_the_leaving_atom": 174}]}, {"point": "saddle 5", "what": "Between the two ends of its descents, H14 moves from N3 to O9.", "unstable_mode_per_cm": "625i", "that_mode_mostly_changes": ["O9–H14", "N3–H14"], "free_energy_at_25_C_kJ_per_mol": {"ωB97M-V": 1.2, "PBE0-D3(BJ)": -6.6, "r²SCAN-D4": -18.1, "LC-ωPBE-D3(BJ)": -1.3, "ωB97M-V in C-PCM": 5.6}, "energy_without_thermal_terms_by_ωB97M-V_kJ_per_mol": -72.8, "note": "By ωB97M-V, with the thermal terms, it lies under a neighbouring minimum, and so is no barrier from that side.", "centre": "Si2", "centre's_charge": 1.8, "centre's_neighbours": [{"atoms": "Si2–N6", "group": "NH₂(Si), which leaves", "length_ang": 2.13, "bond_order": 0.34, "charge": -0.99, "hydrogen_bonds_accepted": 0}, {"atoms": "Si2–N1", "group": "NH₂", "length_ang": 1.708, "bond_order": 0.83, "charge": -1.04, "hydrogen_bonds_accepted": 0, "angle_from_the_leaving_atom": 90}, {"atoms": "Si2–N3", "group": "NH₃", "length_ang": 1.806, "bond_order": 0.6, "charge": -0.88, "hydrogen_bonds_accepted": 0, "angle_from_the_leaving_atom": 89}, {"atoms": "Si2–N4", "group": "NH(Si)", "length_ang": 1.741, "bond_order": 0.75, "charge": -1.19, "hydrogen_bonds_accepted": 0, "angle_from_the_leaving_atom": 78}, {"atoms": "Si2–F8", "group": "F", "length_ang": 1.685, "bond_order": 0.52, "charge": -0.64, "hydrogen_bonds_accepted": 0, "angle_from_the_leaving_atom": 174}], "other_changing_bonds": [{"atoms": "N3–H14", "length_ang": 1.203, "bond_order": 0.53}, {"atoms": "O9–H14", "length_ang": 1.33, "bond_order": 0.34}]}, "intermediate 2", "saddle 2", "the products' complex"], "barrier_at_25_C_kJ_per_mol": {"ωB97M-V": 48.5, "PBE0-D3(BJ)": 47.9, "r²SCAN-D4": 38.5, "LC-ωPBE-D3(BJ)": 47.7, "ωB97M-V in C-PCM": 62.2}}, "net_reaction": {"about": "That bond's reaction with the neutral reagent, between separate molecules in the continuum with no explicit water, each at 1 mol/L but for water, which is pure. Against eight measured equilibria, ωB97M-V's net reactions are 28 kJ/mol (109%) too favourable for the four in which HF replaces a borate's OH, and 6 (47%) off on average for the rest. Against the NBS tables (Wagman et al., J. Phys. Chem. Ref. Data 11, Suppl. 2, 1982), ωB97M-V in SMD hydrates a lone HF 14 kJ/mol (43%) too weakly, and a water 4 kJ/mol (16%) too strongly, which by itself makes the side with HF too high.", "smiles": "F + N[Si]1(N)N[SiH2]N1 >> N[SiH2]N[Si](N)(N)F", "free_energy_at_25_C_kJ_per_mol": {"ωB97M-V": -131.6, "PBE0-D3(BJ)": -125.6, "r²SCAN-D4": -136.2, "LC-ωPBE-D3(BJ)": -127.0, "CCSD(T)": -128.3, "ωB97M-V in C-PCM": -130.6}, "energy_without_thermal_terms_by_ωB97M-V_kJ_per_mol": -168.6}, "other_saddles_or_held_points": {"about": "These are the structures' own B3LYP-D4 energies, with no thermal terms, above the reactants' complex. None is on the paths above.", "list": [{"between": ["the products' complex", "intermediate 4"], "is_a_saddle": true, "energy_kJ_per_mol": -20.6, "changing_bonds_ang": ["Si–N 2.60", "N–H 1.09"]}, {"between": ["the products' complex", "intermediate 3"], "is_a_saddle": true, "energy_kJ_per_mol": 10.0, "changing_bonds_ang": ["Si–N 1.95", "N–H 1.25", "O–H 1.27"]}, {"between": ["the reactants' complex", "intermediate 2"], "is_a_saddle": true, "energy_kJ_per_mol": 24.3, "changing_bonds_ang": ["Si–F 2.54"]}]}, "starts_in_the_search": 9389, "series": ["Si(NH₂)₂ in a ring of NH and SiH₂, in which what changes is the ring's size", "Si(NH₂)₂–NH in the ring Si(NH₂)₂NH(SiH₂NH) with each etchant"], "structures_ang": {"the separate cluster": ["N -1.370 1.472 0.469", "Si -0.009 0.477 0.195", "N 1.315 1.422 0.716", "N 0.130 -1.154 0.803", "Si 0.036 -1.875 -0.768", "N -0.102 -0.263 -1.384", "H -2.292 1.193 0.141", "H -1.432 2.076 1.285", "H 1.346 2.427 0.559", "H 2.249 1.024 0.769", "H 0.429 -1.512 1.703", "H 1.241 -2.639 -1.189", "H -1.138 -2.753 -1.020", "H -0.403 0.104 -2.280"], "the reactants' complex": ["N 0.669 -0.829 0.455", "Si -1.054 -0.683 -0.074", "N -1.062 0.807 -0.884", "N -2.178 -0.908 1.201", "Si -2.766 -2.417 0.560", "N -1.625 -2.167 -0.731", "F 1.451 1.044 2.148", "F 2.495 -0.372 -1.387", "O -0.335 2.748 1.260", "O 3.527 1.252 0.491", "O 1.297 1.541 -2.634", "H 0.943 -0.096 1.183", "H 0.846 -1.747 0.876", "H -0.278 1.077 -1.493", "H -1.945 1.124 -1.284", "H -2.430 -0.352 2.009", "H -4.196 -2.429 0.163", "H -2.515 -3.608 1.408", "H -1.384 -2.703 -1.557", "H 1.378 -0.707 -0.334", "H -0.677 2.210 0.516", "H 0.364 2.157 1.649", "H 2.786 1.225 1.146", "H 3.216 0.657 -0.232", "H 1.805 0.812 -2.173", "H 1.669 2.363 -2.282"], "saddle 1": ["N -1.272 1.600 -0.128", "Si -0.237 0.522 -0.932", "N 1.356 1.021 -1.231", "N -0.443 -1.286 -0.515", "Si -1.014 -1.625 -2.199", "N -0.956 0.064 -2.457", "F 0.782 0.502 1.366", "F -2.294 -1.796 1.206", "O 1.655 2.915 1.854", "O 2.100 -1.726 1.103", "O -1.147 -0.315 3.022", "H -2.270 1.531 -0.313", "H -1.086 1.861 0.836", "H 2.025 1.171 -0.484", "H 1.796 0.761 -2.110", "H 0.417 -1.744 -0.179", "H -0.044 -2.469 -2.930", "H -2.344 -2.270 -2.197", "H -1.173 0.628 -3.273", "H -1.211 -1.485 0.228", "H 1.540 3.389 1.018", "H 1.326 1.996 1.665", "H 2.878 -1.543 0.556", "H 1.673 -0.838 1.245", "H -1.643 -0.896 2.383", "H -0.410 0.033 2.465"], "intermediate 1": ["N 1.474 -0.002 -0.261", "Si 0.047 -0.584 -1.086", "N 0.009 -0.816 -2.794", "N -0.643 1.435 -1.352", "Si -2.112 0.979 -0.477", "N -1.448 -0.559 -0.174", "F 0.394 -2.231 -0.754", "F 1.135 2.938 0.026", "O 0.334 2.334 2.413", "O -0.120 -2.986 1.875", "O 1.109 -0.444 2.457", "H 1.658 1.005 -0.289", "H 2.329 -0.522 -0.456", "H 0.423 -1.660 -3.184", "H 0.095 -0.035 -3.438", "H -0.756 1.753 -2.317", "H -3.294 1.033 -1.374", "H -2.380 1.830 0.705", "H -1.823 -1.353 0.336", "H -0.004 2.107 -0.860", "H 0.499 1.375 2.505", "H 0.650 2.560 1.489", "H 0.091 -2.833 0.932", "H 0.434 -3.738 2.135", "H 0.630 -1.297 2.464", "H 1.270 -0.291 1.479"], "intermediate 2": ["N 0.705 -1.911 0.847", "Si -0.412 -1.682 -0.444", "N -1.879 -0.780 -0.148", "N 0.148 -1.879 -2.094", "Si 0.997 -0.449 -2.463", "N 0.612 0.224 -0.878", "F -1.129 -3.203 -0.296", "F 0.012 2.240 2.087", "O -0.967 2.715 -0.256", "O 2.157 0.891 1.624", "O -1.746 0.298 2.503", "H 0.509 -2.644 1.524", "H 1.184 -1.127 1.282", "H -1.999 0.116 -0.617", "H -2.741 -1.317 -0.243", "H 0.009 -2.724 -2.640", "H 2.461 -0.583 -2.665", "H 0.444 0.379 -3.563", "H 0.011 1.061 -0.850", "H 1.385 0.412 -0.227", "H -0.545 3.516 -0.598", "H -0.581 2.585 0.659", "H 1.351 1.452 1.827", "H 2.906 1.504 1.637", "H -1.086 1.026 2.381", "H -1.805 -0.122 1.608"], "saddle 2": ["N 0.797 -1.808 0.826", "Si -0.375 -1.690 -0.424", "N -1.794 -0.720 -0.134", "N 0.155 -1.889 -2.070", "Si 0.965 -0.467 -2.559", "N 0.726 0.334 -1.022", "F -1.088 -3.181 -0.194", "F 0.075 2.303 2.042", "O -0.888 2.814 -0.305", "O 2.212 0.936 1.589", "O -1.677 0.371 2.508", "H 1.267 -0.978 1.185", "H 0.604 -2.468 1.578", "H -2.678 -1.220 -0.244", "H -1.867 0.176 -0.612", "H -0.005 -2.746 -2.592", "H 2.404 -0.637 -2.881", "H 0.321 0.276 -3.671", "H 0.134 1.173 -0.979", "H 1.543 0.510 -0.432", "H -0.538 2.635 0.616", "H -1.822 2.563 -0.267", "H 2.874 1.181 2.251", "H 1.405 1.492 1.801", "H -1.018 1.099 2.373", "H -1.735 -0.059 1.618"], "the products' complex": ["N 1.130 1.543 -0.321", "Si 1.251 -0.429 -0.243", "N 0.150 -0.522 -1.594", "N 0.652 -0.396 1.391", "Si 0.140 -1.689 2.401", "N -1.221 -2.538 1.765", "F -1.431 2.536 -0.029", "F 1.414 -2.144 -0.202", "O -1.304 3.035 -2.565", "O -2.422 0.135 -0.441", "O 2.908 -0.212 -0.498", "H 1.730 1.974 0.388", "H 0.165 1.914 -0.175", "H 0.117 -1.405 -2.099", "H -1.597 -0.241 -0.831", "H 1.458 1.906 -1.220", "H 1.166 -2.737 2.638", "H -0.129 -1.029 3.715", "H -2.082 -2.029 1.569", "H -1.432 -3.469 2.120", "H -2.135 1.062 -0.230", "H -1.367 2.846 -1.585", "H -1.140 2.171 -2.970", "H 0.492 0.519 1.808", "H 3.394 -1.048 -0.533", "H 0.092 0.250 -2.255"], "saddle 3": ["N -0.557 -1.545 0.276", "Si 0.732 -0.281 0.502", "N 2.183 -1.151 0.455", "N 0.377 1.217 -0.261", "Si 0.236 2.088 1.232", "N 0.461 0.541 2.016", "F 0.563 -1.092 -2.059", "F -2.884 -0.392 -0.038", "O -1.886 -0.131 -2.542", "O -2.528 0.085 2.546", "O 2.422 0.417 -2.988", "H -0.586 -2.232 1.037", "H -0.353 -2.030 -0.610", "H 2.397 -1.716 -0.365", "H 3.026 -0.724 0.834", "H 0.200 1.451 -1.230", "H 1.299 3.086 1.512", "H -1.075 2.738 1.466", "H 0.874 0.342 2.923", "H -1.530 -1.113 0.174", "H -2.305 -0.183 -1.650", "H -0.966 -0.472 -2.401", "H -2.755 -0.060 1.592", "H -1.557 0.199 2.530", "H 2.518 1.124 -2.333", "H 1.694 -0.166 -2.620"], "intermediate 3": ["N 0.158 -1.243 -0.554", "Si 1.480 0.082 -0.299", "N 2.728 -0.058 -1.467", "N 0.461 1.360 -1.202", "Si 0.677 2.540 0.033", "N 1.282 1.251 1.017", "F 2.256 -1.051 0.751", "F -2.249 -0.968 0.759", "O -2.369 0.889 -1.165", "O -0.994 0.375 2.652", "O -2.724 -3.525 0.630", "H 0.509 -2.183 -0.348", "H -0.158 -1.241 -1.529", "H 2.788 0.542 -2.283", "H 3.553 -0.635 -1.334", "H 0.558 1.536 -2.200", "H 1.645 3.638 -0.255", "H -0.559 3.190 0.546", "H 1.848 1.269 1.860", "H -0.709 -1.109 0.018", "H -2.438 0.213 -0.451", "H -1.394 1.070 -1.207", "H -1.517 -0.141 1.989", "H -0.222 0.689 2.130", "H -2.541 -2.548 0.700", "H -2.071 -3.941 1.211"], "saddle 4": ["N -0.883 0.217 -0.827", "Si -0.450 -0.783 0.682", "N 0.978 -1.710 0.573", "N -1.526 -0.485 2.020", "Si -0.703 0.800 2.799", "N 0.478 0.755 1.493", "F 0.594 -0.529 -2.929", "F -1.402 -2.068 0.042", "O 2.143 1.496 -2.131", "O -0.519 -2.874 -2.580", "O 0.516 2.590 -0.216", "H -0.332 -0.106 -1.671", "H -0.671 1.226 -0.722", "H 1.898 -1.369 0.829", "H 0.998 -2.638 0.162", "H -2.397 -0.967 2.219", "H -1.442 2.084 2.882", "H -0.117 0.513 4.132", "H 1.448 0.591 1.772", "H -0.894 -2.750 -1.691", "H 1.590 0.740 -2.449", "H 1.586 1.948 -1.446", "H -1.875 0.123 -1.066", "H -0.065 -2.007 -2.762", "H 0.533 3.479 0.164", "H 0.518 1.723 0.724"], "intermediate 4": ["N 2.768 0.801 -0.500", "Si 1.271 0.316 0.148", "N 0.418 -1.049 -0.726", "N 0.266 1.121 1.313", "Si -0.541 2.325 0.408", "N 0.269 1.701 -1.050", "F -1.114 0.071 -2.694", "F 1.964 -0.770 1.249", "O -1.559 -2.052 0.757", "O -3.024 -0.558 -0.954", "O -0.029 -2.057 2.899", "H 2.894 1.500 -1.224", "H 3.645 0.416 -0.161", "H -0.357 -1.503 -0.104", "H 1.075 -1.796 -0.971", "H -0.646 -2.075 2.096", "H -2.014 2.225 0.334", "H -0.153 3.729 0.673", "H -0.337 1.223 -1.761", "H -2.517 -1.118 -0.299", "H -1.724 -2.974 0.513", "H -2.347 -0.309 -1.634", "H 0.865 2.363 -1.553", "H 0.220 0.884 2.299", "H 0.783 -1.663 2.541", "H -0.074 -0.750 -1.598"], "saddle 5": ["N 2.153 0.708 0.148", "Si 0.617 1.013 0.829", "N -0.602 -0.314 0.699", "N 0.001 2.585 1.254", "Si -0.457 3.284 -0.233", "N -0.050 1.763 -1.050", "F -2.193 0.192 -1.552", "F 1.065 0.562 2.390", "O 0.420 -2.488 -0.096", "O -0.896 -1.917 -2.437", "O -0.221 -4.171 1.834", "H 2.352 0.717 -0.847", "H 2.877 0.241 0.687", "H -0.079 -1.338 0.348", "H -1.347 -0.148 -0.004", "H 0.045 -3.556 1.080", "H -1.888 3.641 -0.377", "H 0.376 4.405 -0.730", "H -0.872 1.216 -1.402", "H -0.380 -2.177 -1.631", "H 1.378 -2.365 -0.170", "H -1.410 -1.119 -2.140", "H 0.646 1.810 -1.798", "H -0.007 2.960 2.198", "H -0.480 -4.998 1.402", "H -1.049 -0.507 1.599"]}, "run_times": ["search by a learned potential (OrbMol-v2) plus a model of solvation (26 atoms): 648 s on 32 vCPUs (AMD EPYC).", "convergence of saddles, with the descents to their ends, by B3LYP-D4 in C-PCM water, in PySCF, 8 runs (26 atoms): 265 to 894 s each on 8 vCPUs (AMD EPYC, Intel Xeon).", "relaxation of the lowest candidates by B3LYP-D4 in C-PCM water, in PySCF, 7 runs (26 atoms): 51 to 507 s each on 8 vCPUs (AMD EPYC).", "vibrations by B3LYP-D4 in C-PCM water, in PySCF, 13 runs (14 to 26 atoms): 101 to 1,178 s each on 16 vCPUs (AMD EPYC, Intel Xeon).", "def2-TZVPD single points in PySCF, in four functionals in SMD water, and in ωB97M-V also in C-PCM and a vacuum, 19 runs (2 to 26 atoms): 11 to 1,137 s each on 4 vCPUs (AMD EPYC, Intel Xeon).", "search by a learned potential (OrbMol-v2) plus a model of solvation, 3 runs (12 to 16 atoms): 87 to 333 s each on 16 vCPUs (AMD EPYC).", "relaxation of the lowest candidates by B3LYP-D4 in C-PCM water, in PySCF, 4 runs (2 to 16 atoms): 12 to 212 s each on 4 vCPUs (AMD EPYC, Intel Xeon).", "vibrations by B3LYP-D4 in C-PCM water, in PySCF, 2 runs (2 to 12 atoms): 7 to 189 s each on 4 vCPUs (AMD EPYC).", "search by a learned potential (OrbMol-v2) plus a model of solvation (2 atoms): 11 s on 4 vCPUs (AMD EPYC)."]}